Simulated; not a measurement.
{"formula": "EuSn3I8", "space_group": "R-3m", "property": "magnetic ground state among collinear orders", "method": {"name": "r²SCAN+rVV10", "program": "dft", "known_error": "On compounds whose moments are Eu's in our tests, it told rightly whether a magnet has a net moment or is an antiferromagnet in 40 of 65, gave a net moment to 25 of the 51 antiferromagnets, and gave moments to all 6 that have no magnetic order. Its competing phases and elements may have used any of our builds. Put on one zero, their energies agreed within 0.13 meV per atom in nine of ten, but about one magnetic run in fifty ended in another state."}, "notes": ["The moments are spins alone, and a site's is that within a sphere whose radius is about 0.4 of its atom's shortest bond.", "A label such as I3 counts that element's sites, in the structure's order.", "The values with spin–orbit coupling rest on a further run, with no atom moved and the spins started along c. All the others leave it out.", "r²SCAN can make the volume of a compound of divalent Eu 5% too small.", "r²SCAN puts europium's filled 4f states too high, so the real gap may be much wider than r²SCAN's.", "The ground state's two gaps alone don't show whether spin–orbit coupling has inverted the bands.", "With spin–orbit coupling a gap in r²SCAN+rVV10 is usually too narrow, unless the bands are inverted, so it needn't be nearer the real one than the gap without."], "caution": "Some of these results are doubtful; see the notes after them.", "structure": {"cell": {"a": 4.514, "c": 84.351}, "sites": [["Eu", "3a", 0, 0, 0], ["Sn", "3b", 0, 0, 0.5], ["Sn", "6c", 0, 0, 0.0838], ["I", "6c", 0, 0, 0.1885], ["I", "6c", 0, 0, 0.2713], ["I", "6c", 0, 0, 0.3557], ["I", "6c", 0, 0, 0.4389]], "relaxed_in": "r²SCAN+rVV10", "starting_structure": "a calculated one, made by putting other elements into a structure from the Materials Project or the Crystallography Open Database and relaxing it with the learned potential PET-OMat"}, "values": {"magnetic_order": "ferromagnetic", "kind_of_order_is_decided_in_this_method": false, "net_moment_μB_per_formula_unit": 7.0, "magnetisation_T": 0.16, "site_moments_μB": {"Eu": 6.92, "I3": -0.04}, "with_spin_orbit": {"sizes_of_spin_moments_μB": {"Eu": 6.89}, "net_spin_moment_μB_per_formula_unit": 6.98}, "without_it_on_the_same_k_points": {"sizes_of_spin_moments_μB": {"Eu": 6.92}, "net_spin_moment_μB_per_formula_unit": 7.0}, "list_of_orders": [{"order": "parallel spins", "energy_meV_per_magnetic_atom": 0}, {"order": "spins opposed in none of the Eu–Eu pairs at 4.51 Å and all at 28.24 Å", "energy_meV_per_magnetic_atom": 0.0}, {"order": "spins opposed in 1/3 of the Eu–Eu pairs at 4.51 Å and 5/6 at 28.24 Å", "energy_meV_per_magnetic_atom": 3.8}, {"order": "spins opposed in 2/3 of the Eu–Eu pairs at 4.51 Å and 2/3 at 28.24 Å", "energy_meV_per_magnetic_atom": 7.2}]}, "ground_state": {"method": "r²SCAN+rVV10", "program": "dft", "energy_above_hull_meV_per_atom": 5}, "notes_on_the_results": {"notes": ["By their coarse meshes of k-points, the list's energies can be several meV off.", "The magnetic order is undecided, since the lowest states are too close to rank with confidence. One of them has opposed spins and no net moment, and the values are for another.", "This is the lowest state found from five collinear starts. The list's distances and energies, per Eu, are from rougher runs with fewer k-points, on the structure relaxed from parallel spins. With the full k-points, and relaxed only where that promised a gain, the best other state lies within 0.1 meV per Eu of it. The list leaves out further states, from +7.2 up."]}}